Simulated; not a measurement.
{"material": "amorphous Hf₆₈Si₃₂ oxynitride with 22% N", "nominal_atomic_percent": {"Hf": 24.27, "N": 14.15, "O": 50.16, "Si": 11.42}, "how_its_cells_were_made": "The learned potential PET-MAD-S 1.6 cooled 6 melts of about 99 atoms (starting temperature 4200 to 4500 K) at 92 to 98 K/ps, with its pressure corrected to DFT's, to 45% of their starting temperature, and then to 300 K in a few ps. VASP, in r²SCAN+rVV10 without spin, then relaxed each glass's atoms and volume at 0 K. Springs kept the hot anions from pairing. So fast a quench leaves more disorder than a real glass has, and the composition may really crystallise or unmix.", "cells": 6, "density": {"method": "The volume that VASP's r²SCAN+rVV10 gave after the learned potential's quench.", "known_error": "It was 4% from the measured density (root mean square) in 45 oxide glasses and dense films.", "g_per_cm3": 7.51}, "thermal_conductivity": {"method": "Calculated by the harmonic theory of Allen and Feldman, in r²SCAN+rVV10 without spin, by our plane-wave PAW DFT code. That relaxed each cell's atoms again at its volume, to 0.003 eV/Å, and found its force constants by perturbation theory, at 500 eV and Γ. They were interpolated to 4×4×4 wavevectors, with the long-ranged forces of the Born charges. A mode's diffusivity sums its couplings to the others by the heat flux, and we gave that sum's delta function a Gaussian's standard deviation of 1.2 to 1.3 meV, which is four spacings of the lower half of the modes. The modes have Bose–Einstein statistics, and the structure is frozen at every temperature. Anharmonicity, the long free paths of sound waves, any electrons' heat and a film's interfaces are left out.", "known_error": "It usually reads low, and it failed its check on films. For about 55 bulk oxide glasses at room temperature, it gave a median 0.8 of the measured value, and 0.65 to 1.1 for eight in ten. About a quarter of those were measured as diffusivities, which we multiplied by our own heat capacities. For 19 oxide and nitride films the median was 0.8 too, but that range was 0.5 to 1.6, and it predicted the changes between one laboratory's films no better than assuming none. In–Zn and In–Ga–Zn oxides read 0.45 to 0.75, and no oxide of Hf or Zr could be checked. Other temperatures are nearly unchecked, and the cold values can be much lower still, as Si₃N₄'s was at 100 K.", "numerical_tests": "In tests on three to fourteen oxide cells each, other k-points, a higher cutoff or HSE06 moved the value at 300 K by under 2%. Twice the atoms moved Al₂O₃'s by 2%, and SiO₂'s by −1 ± 8%. VASP's force constants, with our own sum, agreed within 3% in two cells.", "cautions": ["Some of these results are doubtful; see the notes after them."], "at_300_k_w_per_m_k": 0.681, "its_standard_error_over_the_cells": 0.01, "by_cell_at_300_k_w_per_m_k": {"1": 0.661, "2": 0.701, "3": 0.712, "4": 0.651, "5": 0.693, "6": 0.667}, "thermal_diffusivity_at_300_k_mm2_per_s": 0.294, "by_temperature_w_per_m_k": {"100 K": 0.344, "150 K": 0.465, "200 K": 0.558, "250 K": 0.628, "300 K": 0.681, "400 K": 0.751, "500 K": 0.793, "600 K": 0.819}, "notes_on_the_results": {"cautions": ["In cell 2, some interpolated modes away from Γ are imaginary, and are left out."]}}, "minimum_thermal_conductivity": {"method": "Cahill and Pohl's formula, for comparison, with the speeds of sound from Voigt's averages of VASP's r²SCAN+rVV10 elastic constants. For those a learned potential proposed how the ions follow a strain.", "known_error": "For about 75 oxides and nitrides, the value at 300 K was a median 1.0 times the measured one, and 0.7 to 1.6 for eight in ten. Such cells' Young's moduli average about a fifth under the measured ones, so the speeds are probably a tenth low.", "longitudinal_and_transverse_speeds_km_per_s": [4.9, 2.59], "at_300_k_w_per_m_k": 0.93, "at_high_temperature_w_per_m_k": 1.0}, "thermodynamics": {"method": "Our harmonic sums over the same r²SCAN+rVV10 modes of our DFT code, at constant volume.", "known_error": "They weren't checked against measurements. They leave out anharmonicity, expansion, the glass transition and the configurational entropy.", "heat_capacity_j_per_g_k": {"100 K": 0.126, "150 K": 0.187, "200 K": 0.237, "250 K": 0.277, "300 K": 0.308, "400 K": 0.351, "500 K": 0.377, "600 K": 0.394}, "vibrational_entropy_at_300_k_j_per_k_and_mole_of_atoms": 18.2, "zero_point_energy_mev_per_atom": 79.9}, "vibrations": {"method": "Our sums over the same harmonic r²SCAN+rVV10 modes and Allen–Feldman diffusivities of our DFT code, with the cells pooled. A participation ratio is 1 where all atoms share a mode's energy equally.", "known_error": "They weren't checked against measurements. In four cells of various glasses, VASP's wavenumbers agreed within about 5 cm⁻¹ (root mean square). So small a cell describes the lowest band poorly, and overstates a localised mode's participation ratio.", "columns": ["per cent of the modes", "their mean diffusivity in mm²/s", "per cent of the conductivity at 300 K", "their mean participation ratio at Γ", "per cent of the infrared intensity at Γ, by the Born charges of every cell"], "by_wavenumber_per_cm": {"0 to 100": [9.2, 0.524, 23.2, 0.2, 0.8], "100 to 200": [16.9, 0.328, 25.9, 0.27, 3.4], "200 to 300": [13.5, 0.244, 14.2, 0.34, 10.7], "300 to 400": [12.0, 0.251, 11.7, 0.33, 11.9], "400 to 500": [12.1, 0.231, 9.4, 0.3, 13.7], "500 to 600": [10.9, 0.233, 7.2, 0.29, 14.8], "600 to 700": [6.6, 0.269, 4.1, 0.23, 10.9], "700 to 800": [5.2, 0.207, 2.0, 0.16, 8.5], "800 to 900": [5.4, 0.142, 1.1, 0.12, 8.3], "900 to 1000": [5.0, 0.15, 0.8, 0.11, 10.0], "1000 to 1100": [2.8, 0.181, 0.4, 0.07, 5.8], "1100 to 1200": [0.4, 0.069, 0.0, 0.03, 1.1]}}, "dielectric_response": {"method": "Perturbation theory in r²SCAN+rVV10 by our DFT code, on a shifted 2×2×2 mesh, with the ions' part from the harmonic modes at Γ. One soft mode can dominate that part in a cell, so these are medians over every cell.", "known_error": "These weren't themselves checked against measurements. In 356 oxide cells both constants were a median 2% above those of a method in VASP, whose static constant erred by about 25% against measured oxides. That one was 1.6 to 1.8 times too high for five of nine films with much La or Zr, and only 0.4 to 0.6 of the four highest measured constants, those of Nb₂O₅, SrTa₂O₆, LaLuO₃ and a bismuth borate.", "electronic_dielectric_constant": 4.24, "static_dielectric_constant": 15.5, "mean_born_charges_e": {"Hf": 4.76, "N": -2.78, "O": -2.31, "Si": 3.47}}, "run_times": ["r²SCAN+rVV10 relaxation, perturbation theory with a field and Allen–Feldman sums in our DFT code, 6 runs (98 to 101 atoms): 656 to 1,006 s each on 16 vCPUs (AMD EPYC, Intel Xeon)."]}